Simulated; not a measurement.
{"formula": "Co2Ta9S6", "space_group": "P-62m", "property": "surface energy and work function", "of": {"face": "(1 0 -1 1)", "terminations": ["Ta (out of TaS), with S (out of TaS) at 0.19 Å and Co at 0.30 Å beneath it as cut", "Ta (out of TaS), with S (out of TaS) at 0.23 Å and Ta at 0.82 Å beneath it as cut"]}, "method": {"name": "r²SCAN on a slab", "program": "dft", "known_error": "In our r²SCAN tests on four faces of Fe and Ni, work functions were 0.25 to 1.0 eV too low, and Fe's mean surface energy matched measurement; other magnets' are untested."}, "notes": ["The slab was started in the crystal's magnetic order, and no other was tried at the face.", "The surface stress is rough: in our test on one face of a metal, it went from 0.8 to 1.9 N/m with the mesh and the thickness.", "The moments are sizes, for each element's outermost atoms, however deep those lie. Each is within a sphere whose radius is about 0.4 of its atom's shortest bond, so a change in that bond at the face changes the value by that alone.", "The cut isn't flat, but goes round some atoms.", "The slab's two sides differ, so its energy and stress are their means, and any pair of numbers is in the order of the terminations.", "The slab is bare and stoichiometric. A learned potential (PET-OMat) chose its cut and starting positions, from which r²SCAN relaxed it, with its middle held. A reconstruction may have been missed, and no other thickness was tried.", "The values leave out spin–orbit coupling.", "The remaining notes are on the crystal's structure and ground state.", "A measured crystal that otherwise matches it is reported with a distortion to a lower symmetry, which the calculated one lacks.", "r²SCAN can give a metal moments that are too large, or that the real one lacks, and can choose the wrong order."], "caution": "Some of these results are doubtful; see the notes after them.", "values": {"mean_surface_energy_J_per_m2": 1.93, "work_function_eV": [3.9, 3.67], "mean_tensile_surface_stress_averaged_over_directions_N_per_m": 1.9, "outer_atoms_move_out_from_slab_middle_A": [{"Ta": -0.47}, {"Ta": -0.4}], "moment_within_spheres_of_topmost_atoms_μB": [{"Co": 1.61}, {"Co": 0.77}], "their_moment_within_spheres_in_the_crystal_μB": [{"Co": 0.96}, {"Co": 0.96}]}, "structure": {"cell": {"a": 10.224, "c": 3.346}, "sites": [["Co", "2c", "1/3", "2/3", 0], ["Ta", "3f", 0.4556, 0, 0], ["Ta", "6k", 0.2002, 0.737, 0.5], ["S", "3f", 0.7037, 0, 0], ["S", "3g", 0.2728, 0, 0.5]], "relaxed_in": "r²SCAN", "starting_structure": "a calculated one from the Materials Project", "slab": {"atoms": 68, "thickness_A": 12.5, "surface_cell": {"a": 10.23, "b": 10.76, "gamma": 61.6}}}, "ground_state": {"method": "r²SCAN", "program": "dft", "energy_above_hull_meV_per_atom": 0, "magnetic_order": "antiferromagnetic"}, "notes_on_the_results": {"notes": ["Relaxing forms new Ta–S bonds of 2.58 Å in place of severed ones.", "It moves S atoms by up to 2.0 Å, so the values are of a face that has rearranged, and may no longer end as it was cut.", "The cut breaks 25.8 Ta–Ta (3.06 to 3.55 Å), 9.3 Ta–S (2.51 to 2.53 Å) and 7.2 Co–Ta (2.47 to 2.98 Å) bonds per nm², for the two new faces together.", "Another cut of this face gives 1.95 J/m², as the mean of its two sides.", "The remaining notes are on the crystal's structure and ground state.", "In its magnetic order, a distortion shifts atoms by up to 0.01 Å, which is averaged out in the structure that is given."]}, "run_times": {"this_property": ["The learned potential PET-OMat, first guess at the structure, which DFT may not use (34 atoms): 16 s on 4 vCPUs (AMD EPYC).", "The learned potential PET-OMat, screening and relaxations of candidate slabs, 4 runs: from 9 s (at most 96 atoms) to 2.3 min (at most 96 atoms, 3 faces) on 16 vCPUs, summing to 5.4 min.", "r²SCAN relaxation in a fixed cell, 3 runs (68 atoms, spin-polarised, cell with vacuum): from 10 min (16 k-points, 7 steps) to 15 min (16 k-points, 10 steps) on 16 vCPUs (AMD EPYC), summing to 37 min.", "r²SCAN relaxation in a fixed cell (102 atoms, 18 k-points, spin-polarised, cell with vacuum, 6 steps): 6.3 min on 32 vCPUs (AMD EPYC).", "r²SCAN single point, 6 runs (spin-polarised): from 4.8 min (68 atoms, 81 k-points, cell with vacuum) to 7.0 min (68 atoms, 36 k-points, cell with vacuum) on 32 vCPUs (AMD EPYC), summing to 36 min.", "r²SCAN single point (34 atoms, 396 k-points, spin-polarised): 5.5 min on 16 vCPUs (AMD EPYC).", "Together these used 35 vCPU-hours.", "These runs were for 4 cuts of its faces together."]}}